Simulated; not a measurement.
{"material": "amorphous GaScO₃ on 4H-SiC", "family": "amorphous insulators on GaN and silicon carbide", "design": {"channel": "4H-SiC", "host": "Ga", "guest": "Sc", "share": 0.5, "nitrogen": 0}, "what": "one cell of amorphous GaScO₃", "formula": "Ga23Sc23O69", "method": "Quenched from the melt with the learned potential PET-MAD, which also gave the vibrations, and relaxed with its cell in r²SCAN (our DFT code). The gap with vibrations is from one snapshot, so its difference from the gap at rest is noisy. A gap is at Γ. It passes over one filled level for every 20 anions, and up to as many empty ones that are spread over fewer than ten atoms. The optical permittivity is from r²SCAN in VASP.", "check_against_measurements": {"summary": "Barriers for holes were compared with 18 photoemission values from three groups, mostly of simple oxides on GaN. A change of insulator within one group's values was 0.63 eV off, against 1.03 eV for predicting no change, but among the metal oxides alone it was hardly better than predicting no change. Barriers for electrons failed the same check (1.6 eV off, no better than no change), and oxynitrides, the interface's own dipole and the other properties are unchecked.", "properties": {"barrier for holes": {"bar": "missed, with an error in a change of 0.63 eV, where 0.5 was allowed and predicting no change gives 1.03", "least_change_taken_as_resolved": "0.65 eV"}}, "failed": {"barrier for electrons": "an error in a change of 1.63 eV, against a bar of 0.50 and 1.60 for predicting no change"}}, "known_limit": "Against 12 measured cases on GaN and SiC, ten of this method's conduction edges were within about 0.8 eV, as often high as low. MgO's was about 3 eV too low, and that of an oxide of Al and Ti 1.5 eV too high. So a change in the barrier for electrons between insulators was no better than predicting none.", "caveats": ["By our own rule, a cell is partly crystallised if its cations' strongest Bragg peak is over half a perfect crystal's. Glassy ones have 0.15 to 0.4 of it, and some lie between.", "The hybrid's gaps of these glasses can miss those of real films by about 2 eV either way. Silica's is 9.9 eV against a measured 8.9 (Afanas'ev and Stesmans, 2000), and MgO's barriers on GaN are 2.3 eV for holes and 0.1 for electrons, against a measured 1.2 and 2.8 (Supardan and colleagues, 2019)."], "quench_ps": 14.7, "partly_crystallised": false, "density_g_cm3": 4.293, "optical_permittivity_zz": 3.71, "gap_ev": {"r2scan": 3.743, "hse06": 4.841, "dielectric_dependent_pbe0": 5.772, "dielectric_dependent_pbe0_with_vibrations": 5.585}, "cations": {"Ga": {"anions_around": 4.478, "median_bond_angstrom": 1.878}, "Sc": {"anions_around": 5.739, "median_bond_angstrom": 2.093}}, "largest_force_left_ev_angstrom": 0.015, "structure_from_learned_potential": {"lattice_angstrom": [[11.317, 0.0, 0.0], [0.0, 11.317, 0.0], [0.0, 0.0, 11.317]], "sites_fractional": [["O", 0.292, 0.8252, 0.357], ["O", 0.6648, 0.548, 0.7839], ["O", 0.2632, 0.6152, 0.5737], ["O", 0.0841, 0.9179, 0.2463], ["Ga", 0.316, 0.0477, 0.7864], ["Ga", 0.658, 0.5637, 0.5009], ["Ga", 0.9359, 0.8953, 0.1607], ["Ga", 0.7049, 0.1382, 0.6647], ["O", 0.1973, 0.3862, 0.4332], ["Sc", 0.7449, 0.3973, 0.7208], ["O", 0.3755, 0.8424, 0.5822], ["Sc", 0.2402, 0.538, 0.2109], ["Sc", 0.2157, 0.7817, 0.7048], ["O", 0.8649, 0.0394, 0.1754], ["Ga", 0.791, 0.6004, 0.8802], ["Sc", 0.8143, 0.9289, 0.8531], ["Ga", 0.5642, 0.6745, 0.7465], ["O", 0.7076, 0.07, 0.8104], ["O", 0.948, 0.3307, 0.4279], ["Ga", 0.1065, 0.7186, 0.0037], ["O", 0.2342, 0.1267, 0.3766], ["Ga", 0.9905, 0.4574, 0.0995], ["O", 0.0726, 0.3111, 0.8891], ["Ga", 0.1505, 0.5429, 0.4792], ["O", 0.5568, 0.4606, 0.4065], ["O", 0.0074, 0.8509, 0.0192], ["Ga", 0.1568, 0.7743, 0.2847], ["Sc", 0.3885, 0.4003, 0.4406], ["O", 0.6121, 0.2731, 0.7016], ["O", 0.1436, 0.4016, 0.1332], ["O", 0.3367, 0.0506, 0.1933], ["O", 0.194, 0.699, 0.1407], ["O", 0.5598, 0.3394, 0.9949], ["Ga", 0.4343, 0.3648, 0.0912], ["O", 0.8959, 0.5053, 0.7781], ["O", 0.7571, 0.3042, 0.8908], ["O", 0.7402, 0.6059, 0.3568], ["O", 0.1351, 0.879, 0.5612], ["O", 0.038, 0.1432, 0.5383], ["Sc", 0.0343, 0.9964, 0.643], ["Sc", 0.5249, 0.568, 0.2499], ["Sc", 0.5885, 0.2018, 0.8825], ["O", 0.436, 0.3015, 0.2488], ["Sc", 0.6927, 0.7848, 0.3184], ["O", 0.2797, 0.031, 0.9474], ["O", 0.3147, 0.0888, 0.6241], ["O", 0.9555, 0.0511, 0.8646], ["O", 0.4442, 0.9961, 0.4011], ["Sc", 0.8878, 0.4983, 0.4223], ["O", 0.7389, 0.9294, 0.011], ["Sc", 0.0811, 0.4915, 0.8291], ["Ga", 0.4975, 0.9168, 0.6647], ["Sc", 0.3896, 0.779, 0.9207], ["O", 0.6286, 0.8271, 0.6966], ["O", 0.7613, 0.4435, 0.5451], ["O", 0.429, 0.1698, 0.8123], ["O", 0.5627, 0.0551, 0.6045], ["O", 0.8555, 0.7701, 0.2235], ["Sc", 0.28, 0.9709, 0.4919], ["Ga", 0.3836, 0.1044, 0.0426], ["O", 0.8734, 0.9226, 0.6616], ["Sc", 0.6135, 0.3085, 0.3137], ["O", 0.7493, 0.2383, 0.1913], ["Ga", 0.8924, 0.2233, 0.5328], ["O", 0.6475, 0.6766, 0.1582], ["O", 0.8608, 0.2463, 0.6924], ["O", 0.3964, 0.5191, 0.1235], ["O", 0.0896, 0.6653, 0.7421], ["Sc", 0.4441, 0.2247, 0.64], ["O", 0.0436, 0.1843, 0.2791], ["O", 0.1592, 0.9678, 0.7661], ["O", 0.3212, 0.2589, 0.0345], ["Sc", 0.7271, 0.3697, 0.0591], ["Ga", 0.6081, 0.0431, 0.4416], ["O", 0.3937, 0.6629, 0.7688], ["O", 0.635, 0.4386, 0.1948], ["Ga", 0.1065, 0.2464, 0.4189], ["O", 0.4357, 0.8311, 0.0823], ["O", 0.3959, 0.3992, 0.6177], ["O", 0.6144, 0.9105, 0.2167], ["O", 0.5923, 0.127, 0.3012], ["Ga", 0.3354, 0.5245, 0.701], ["Ga", 0.9119, 0.1966, 0.1874], ["Sc", 0.1086, 0.9812, 0.9386], ["Ga", 0.4049, 0.1473, 0.3256], ["Ga", 0.7968, 0.6112, 0.1847], ["Ga", 0.7532, 0.8399, 0.5903], ["O", 0.922, 0.3081, 0.063], ["O", 0.003, 0.5509, 0.5428], ["O", 0.5658, 0.7324, 0.9053], ["Sc", 0.4338, 0.8825, 0.2522], ["Ga", 0.1587, 0.2732, 0.0252], ["O", 0.5451, 0.0999, 0.0336], ["O", 0.1085, 0.1195, 0.072], ["Sc", 0.614, 0.8121, 0.0509], ["O", 0.4612, 0.2375, 0.4588], ["O", 0.9139, 0.5066, 0.2339], ["O", 0.2427, 0.4637, 0.8113], ["O", 0.4112, 0.9115, 0.8006], ["O", 0.5352, 0.6353, 0.5791], ["Ga", 0.1597, 0.0719, 0.2278], ["Sc", 0.3971, 0.7006, 0.4703], ["O", 0.6976, 0.9045, 0.4511], ["O", 0.0416, 0.5702, 0.9869], ["O", 0.8416, 0.7429, 0.8262], ["Sc", 0.9277, 0.6543, 0.6766], ["O", 0.3555, 0.5588, 0.3495], ["O", 0.5164, 0.7356, 0.3412], ["Sc", 0.9166, 0.2256, 0.8709], ["Sc", 0.6809, 0.0599, 0.1473], ["O", 0.1216, 0.6239, 0.3398], ["O", 0.7908, 0.6862, 0.5632], ["O", 0.8045, 0.5374, 0.0292], ["O", 0.2101, 0.7883, 0.9016], ["O", 0.7499, 0.146, 0.5053]]}, "structure_after_r2scan": {"lattice_angstrom": [[11.205, -0.004, -0.171], [-0.004, 11.135, 0.115], [-0.171, 0.115, 11.604]], "sites_fractional": [["O", 0.2886, 0.8243, 0.3551], ["O", 0.6676, 0.5542, 0.7923], ["O", 0.2658, 0.6089, 0.566], ["O", 0.0779, 0.9188, 0.2356], ["Ga", 0.3064, 0.0565, 0.7822], ["Ga", 0.6613, 0.5649, 0.5023], ["Ga", 0.9069, 0.8925, 0.13], ["Ga", 0.713, 0.1299, 0.6752], ["O", 0.1957, 0.3828, 0.4269], ["Sc", 0.741, 0.398, 0.7254], ["O", 0.3801, 0.8343, 0.5712], ["Sc", 0.2417, 0.5387, 0.2075], ["Sc", 0.2339, 0.7592, 0.6984], ["O", 0.8589, 0.0441, 0.1689], ["Ga", 0.8068, 0.6024, 0.876], ["Sc", 0.8157, 0.9255, 0.8572], ["Ga", 0.5587, 0.6774, 0.7566], ["O", 0.6998, 0.0648, 0.8225], ["O", 0.9369, 0.3259, 0.4204], ["Ga", 0.1063, 0.7192, 0.9975], ["O", 0.2316, 0.1215, 0.3759], ["Ga", 0.9889, 0.4593, 0.0957], ["O", 0.0732, 0.3113, 0.8981], ["Ga", 0.1524, 0.5417, 0.4679], ["O", 0.5629, 0.457, 0.4063], ["O", 0.0086, 0.8504, 0.0134], ["Ga", 0.1542, 0.7768, 0.2719], ["Sc", 0.3905, 0.395, 0.436], ["O", 0.6139, 0.2682, 0.7065], ["O", 0.1445, 0.4016, 0.133], ["O", 0.3399, 0.0507, 0.198], ["O", 0.1965, 0.7018, 0.1333], ["O", 0.5579, 0.3337, 0.999], ["Ga", 0.4377, 0.3635, 0.0959], ["O", 0.9003, 0.4962, 0.7804], ["O", 0.7529, 0.3074, 0.8934], ["O", 0.7405, 0.6038, 0.3591], ["O", 0.1425, 0.8868, 0.5925], ["O", 0.034, 0.1464, 0.5341], ["Sc", 0.0343, 0.0099, 0.6498], ["Sc", 0.526, 0.5687, 0.252], ["Sc", 0.5864, 0.1995, 0.8837], ["O", 0.4334, 0.3021, 0.2528], ["Sc", 0.702, 0.7873, 0.3276], ["O", 0.2992, 0.9994, 0.9529], ["O", 0.3196, 0.0841, 0.6172], ["O", 0.9417, 0.0524, 0.8922], ["O", 0.4459, 0.9954, 0.4052], ["Sc", 0.8874, 0.4978, 0.4127], ["O", 0.7655, 0.8928, 0.0201], ["Sc", 0.0906, 0.4863, 0.8294], ["Ga", 0.4901, 0.9156, 0.6628], ["Sc", 0.3745, 0.8147, 0.9313], ["O", 0.625, 0.8264, 0.6991], ["O", 0.7719, 0.452, 0.5564], ["O", 0.425, 0.1683, 0.8094], ["O", 0.5661, 0.0527, 0.6109], ["O", 0.8593, 0.7685, 0.226], ["Sc", 0.2785, 0.9675, 0.4919], ["Ga", 0.3849, 0.0952, 0.0486], ["O", 0.858, 0.9551, 0.6679], ["Sc", 0.6173, 0.3097, 0.315], ["O", 0.748, 0.2455, 0.1954], ["Ga", 0.8867, 0.2296, 0.5375], ["O", 0.6458, 0.6751, 0.1598], ["O", 0.8613, 0.2394, 0.6972], ["O", 0.3961, 0.5185, 0.1249], ["O", 0.0957, 0.6476, 0.7309], ["Sc", 0.4486, 0.2177, 0.6366], ["O", 0.0456, 0.188, 0.2716], ["O", 0.1418, 0.0487, 0.783], ["O", 0.327, 0.2539, 0.034], ["Sc", 0.7242, 0.3752, 0.0585], ["Ga", 0.6074, 0.0502, 0.4509], ["O", 0.3907, 0.6556, 0.7602], ["O", 0.6292, 0.4378, 0.1919], ["Ga", 0.1013, 0.2434, 0.4134], ["O", 0.432, 0.8342, 0.0938], ["O", 0.3997, 0.3929, 0.6086], ["O", 0.6207, 0.909, 0.2183], ["O", 0.5943, 0.1269, 0.3051], ["Ga", 0.3392, 0.5123, 0.694], ["Ga", 0.9084, 0.2006, 0.1876], ["Sc", 0.1095, 0.9903, 0.9455], ["Ga", 0.4018, 0.146, 0.328], ["Ga", 0.7991, 0.617, 0.1794], ["Ga", 0.7516, 0.8483, 0.5985], ["O", 0.9177, 0.3096, 0.062], ["O", 0.0054, 0.55, 0.5294], ["O", 0.5465, 0.7548, 0.9054], ["Sc", 0.4366, 0.8825, 0.2594], ["Ga", 0.164, 0.2752, 0.0296], ["O", 0.5489, 0.0871, 0.0335], ["O", 0.1217, 0.1176, 0.072], ["Sc", 0.6093, 0.8127, 0.0562], ["O", 0.4659, 0.2315, 0.4586], ["O", 0.9114, 0.5033, 0.2278], ["O", 0.2494, 0.4456, 0.8005], ["O", 0.3797, 0.9043, 0.7757], ["O", 0.539, 0.6301, 0.5801], ["Ga", 0.1575, 0.0669, 0.2286], ["Sc", 0.4033, 0.6947, 0.4679], ["O", 0.6978, 0.9093, 0.4556], ["O", 0.044, 0.5679, 0.9811], ["O", 0.8542, 0.7434, 0.8107], ["Sc", 0.931, 0.6378, 0.6655], ["O", 0.3584, 0.5566, 0.3465], ["O", 0.523, 0.7351, 0.3442], ["Sc", 0.9147, 0.2284, 0.8792], ["Sc", 0.6757, 0.0689, 0.1622], ["O", 0.1228, 0.6228, 0.3294], ["O", 0.7987, 0.7007, 0.5578], ["O", 0.8068, 0.5455, 0.0262], ["O", 0.1986, 0.7895, 0.8865], ["O", 0.7401, 0.1567, 0.5132]]}, "run_times": ["r²SCAN and HSE06 on the channel's crystal in our DFT code (8 atoms): 8 s on 16 vCPUs (Intel Xeon).", "melt, quench and vibrations of the glass with PET-MAD, 6 runs (115 atoms): 1,742 to 2,979 s each on 4 vCPUs (AMD EPYC, Intel Xeon).", "r²SCAN relaxation of the glass in our DFT code, 6 runs (115 atoms): 110 to 466 s each on 16 vCPUs (AMD EPYC, Intel Xeon).", "levels of the glass in our DFT code, once with HSE06 and twice with dielectric-dependent PBE0, 6 runs (115 atoms): 327 to 579 s each on 16 vCPUs (AMD EPYC).", "melt and quench of the insulator on the channel with PET-MAD, 10 runs (285 atoms): 1,479 to 2,262 s each on 16 vCPUs (AMD EPYC).", "r²SCAN relaxation of the stack in our DFT code, 10 runs (381 atoms): 180 to 506 s each on 16 vCPUs (AMD EPYC, Intel Xeon)."]}